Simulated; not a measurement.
{"formula": "LaPdGa", "space_group": "Pnma", "property": "relaxed structure and formation energy", "method": {"name": "r²SCAN", "program": "our DFT code", "known_error": "On alloys and other crystals with few anions or none in our tests, it missed measured formation enthalpies by 0.05 eV per atom and volumes by 1.5% on average. Its competing phases and elements may have used one too. Put on one zero, their energies agreed within 0.13 meV per atom in nine of ten, but about one magnetic run in fifty ended in another state."}, "notes": ["A learned potential took the relaxation's first steps, and DFT finished it. No distortion of lower symmetry was looked for, except any that an order of spins or orbitals brings, so the crystal may be unstable against one.", "The hull is built from a list of measured and predicted phases of these elements, in the same method. Most of those were relaxed by a learned potential and then loosely by DFT, which in a few left the potential's cell as it was.", "In our tests the cohesive energies of 22 transition metals missed by 0.4 eV per atom on average, and a compound carries its elements' errors in proportion.", "The states at the Fermi level are averaged over about 0.1 eV."], "values": {"formation_energy_eV_per_atom": -0.89, "energy_above_hull_meV_per_atom": 0, "cohesive_energy_eV_per_atom": 4.51, "band_gap_eV": 0.0, "states_at_fermi_level_per_eV_per_atom": 0.45, "unenhanced_sommerfeld_coefficient_mJ_per_K2_per_mol_of_atoms": 1.06, "density_g_per_cm3": 8.03, "volume_Å3_per_atom": 21.73, "magnetic_order": "none", "dimensions_of_bonding": 3, "is_polar": false, "nearest_neighbours_Å": {"Pd–Ga": 2.67, "La–Pd": 2.92}, "neighbours": {"La": "6 Pd at 2.92 to 3.59 Å, 6 Ga at 3.12 to 3.39 Å and 4 La (2 at 3.75 and 2 at 3.79 Å)", "Pd": "4 Ga (1 at 2.67, 2 at 2.70 and 1 at 2.73 Å) and 5 La (1 at 2.92, 2 at 3.11 and 2 at 3.38 Å)", "Ga": "4 Pd (1 at 2.67, 2 at 2.70 and 1 at 2.73 Å) and 6 La at 3.12 to 3.39 Å"}, "shortest_distances_of_other_pairs_Å": {"Ga–Ga": 3.54}, "lowest_mixture_of_other_formulas": [{"formula": "La3Pd4Ga4", "space_group": "Immm", "share_of_atoms": 0.611, "formation_energy_eV_per_atom": -0.882, "structure_is_by_analogy": true}, {"formula": "LaPd", "space_group": "Cmcm", "share_of_atoms": 0.222, "formation_energy_eV_per_atom": -0.844, "structure_is_from": "the Materials Project"}, {"formula": "LaGa2", "space_group": "P6/mmm", "share_of_atoms": 0.167, "formation_energy_eV_per_atom": -0.819, "structure_is_from": "the Materials Project"}], "energy_above_that_mixture_meV_per_atom": -27}, "structure": {"cell": {"a": 7.289, "b": 4.642, "c": 7.707}, "sites": [["La", "4c", 0.0319, 0.25, 0.192], ["Pd", "4c", 0.2903, 0.25, 0.9023], ["Ga", "4c", 0.1638, 0.25, 0.5772]], "relaxed_in": "r²SCAN", "before_relaxation": {"source": "a calculated one from the Open Quantum Materials Database", "space_group": "Pnma", "cell": {"a": 7.249, "b": 4.622, "c": 7.873}, "sites": [["La", "4c", 0.0335, 0.25, 0.1884], ["Pd", "4c", 0.2833, 0.25, 0.8926], ["Ga", "4c", 0.1571, 0.25, 0.5705]]}}, "notes_on_the_results": {"notes": ["The formation energy is relative to double hcp La, fcc Pd (ferromagnetic in r²SCAN, unlike the real metal; the moments lower it by about 10 meV per atom) and α-Ga.", "Only estimates put some other structures of this formula higher, so one may still be lower. They rest partly on a stored DFT result in ABINIT's r²SCAN, shifted by a fit to the scale of our DFT code's r²SCAN, and partly on a structure that a learned potential relaxed, and DFT didn't. The nearest are in space groups P-62m and P2_1/c, and are estimated to lie about 25 and 25 meV per atom higher.", "The relaxed crystal is itself among the listed phases, one built by analogy with a form of PrPdGa.", "No lower state came from starting with parallel or opposed spins."]}, "run_times": {"relaxation_and_ground_state": ["Our DFT code, r²SCAN single point, 9 runs: from 8 s (12 atoms, 45 k-points, spin-polarised) to 2.3 min (24 atoms, 64 k-points, spin-polarised, light settings) on 4 vCPUs, summing to 6.8 min.", "Our DFT code, r²SCAN single point, 2 runs (12 atoms): 9 s (350 k-points) and 11 s (128 k-points, spin-polarised, light settings) on 16 vCPUs (AMD EPYC).", "Our DFT code, r²SCAN relaxation (12 atoms, 144 k-points, 6 steps): 27 s on 4 vCPUs (AMD EPYC 9R45).", "Our DFT code, r²SCAN single point with band energies (12 atoms, 200 k-points, bands at 176 k-points): 33 s on 4 vCPUs (AMD EPYC 9R45).", "Together these used 37 vCPU-minutes."]}}